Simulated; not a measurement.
{"formula": "Sr2IrPt3Sn4", "space_group": "P-4m2", "property": "Mössbauer parameters", "of": {"nucleus": "119Sn"}, "method": {"name": "r²SCAN", "program": "dft", "known_error": "In our tests its isomer shifts missed 27 measured ones by 0.12 mm/s on average, and its splittings were typically a quarter off, and too large for tin(II)."}, "notes": ["The parameters are for atoms at rest. Velocities are for the γ ray of 23.87 keV. The splitting has the sign of eQVzz, for the excited level's tabulated quadrupole moment Q of −132 mb (Stone, IAEA, INDC(NDS)-0833, 2021). A site's number counts its element's sites in the structure's order.", "The isomer shift is against CaSnO₃ or SnO₂, from the density at the nucleus by a straight line that is fitted to the measured shifts of 27 sites. How well it ranks similar crystals hasn't been tested.", "Spin–orbit coupling is left out, which can move the gradients at and beside Ir, Pt and Sn. In our tests it moved some heavy elements' by next to nothing, and Bi's in Bi₂Se₃ by over half."], "structure": {"cell": {"a": 4.549, "c": 11.015}, "sites": [["Sr", "2g", 0, 0.5, 0.2458], ["Ir", "1a", 0, 0, 0], ["Pt", "1b", 0.5, 0.5, 0], ["Pt", "2g", 0, 0.5, 0.632], ["Sn", "1c", 0.5, 0.5, 0.5], ["Sn", "1d", 0, 0, 0.5], ["Sn", "2g", 0, 0.5, 0.8735]], "relaxed_in": "r²SCAN", "starting_structure": "a calculated one from the Alexandria database"}, "values": {"sites": {"Sn1": {"isomer_shift_mm_per_s": 1.68, "quadrupole_splitting_mm_per_s": 0.94, "Vzz_1e21_V_per_m2": -11.4, "asymmetry": 0, "Vzz_axis": "along c"}, "Sn2": {"isomer_shift_mm_per_s": 1.69, "quadrupole_splitting_mm_per_s": 0.94, "Vzz_1e21_V_per_m2": -11.3, "asymmetry": 0, "Vzz_axis": "along c"}, "Sn3": {"isomer_shift_mm_per_s": 1.62, "quadrupole_splitting_mm_per_s": -0.54, "Vzz_1e21_V_per_m2": 6.22, "asymmetry": 0.51, "Vzz_axis": "at right angles to c"}}, "mean_isomer_shift_mm_per_s": 1.65}, "ground_state": {"method": "r²SCAN", "program": "dft", "energy_above_hull_meV_per_atom": 18, "magnetic_order": "none"}, "notes_on_the_results": {"notes": ["By Löwdin's projections, Sn1's valence shell holds 1.35 s and 2.72 p electrons, of which the p orbital along the axis of Vzz holds 1.03 electrons, and the two across it 0.84 each on average; Sn2's valence shell holds 1.36 s and 2.71 p electrons, of which the p orbital along the axis of Vzz holds 1.03 electrons, and the two across it 0.84 each on average; Sn3's valence shell holds 1.35 s and 2.80 p electrons, of which the p orbital along the axis of Vzz holds 0.92 electrons, and the two across it 0.94 each on average. These counts move charge from anions to cations, so they compare only between sites with like neighbours, and to about 0.03 electron. In our tests an imbalance of under 0.2 electron followed the gradient poorly. In a few test crystals an s electron was worth about +3.6 mm/s of shift, and a p electron −0.4."]}, "run_times": {"this_property": ["r²SCAN single point with electric field gradients (10 atoms, 1,690 k-points): 32 s on 16 vCPUs (AMD EPYC).", "r²SCAN single point with electric field gradients (10 atoms, 784 k-points): 57 s on 4 vCPUs (AMD EPYC).", "r²SCAN single point (10 atoms, 384 k-points): 40 s on 4 vCPUs (AMD EPYC).", "Together these used 15 vCPU-minutes."]}}